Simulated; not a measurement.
{"formula": "Fe2Pd8Sb", "space_group": "C2/m", "property": "magnetic moments under pressure", "method": {"name": "r²SCAN, from cells of slightly less and more volume with the shape and atoms relaxed, at 0 K", "program": "dft", "known_error": "In our tests of r²SCAN on three strongly magnetic metals, the net moment's fall with pressure was within 12% of the measured one in two of them, but three times too small in YFe₂, and in 29 crystals whose d ln m/d ln V was 1 or more, another meta-GGA found no magnetic order in half, and typically differed by a factor of two in the rest."}, "notes": ["The values leave out spin–orbit coupling.", "The remaining notes are on the crystal's structure and ground state.", "r²SCAN puts the magnetic metals Cr, Fe and Co too low in energy beside many of their compounds, so one that has been made can seem unstable, most of all where that element is among its competing phases.", "r²SCAN can give a metal moments that are too large, or that the real one lacks, and can choose the wrong order."], "values": {"log_moment_slope_with_log_volume": 0.25, "hydrostatic_bulk_modulus_GPa": 165}, "structure": {"cell": {"a": 13.874, "b": 4.041, "c": 6.157, "beta": 106.01}, "sites": [["Fe", "4i", 0.2795, 0, 0.3483], ["Pd", "4i", 0.1002, 0, 0.4665], ["Pd", "4i", 0.1803, 0, 0.9244], ["Pd", "4i", 0.3446, 0, 0.7786], ["Pd", "4i", 0.4563, 0, 0.2644], ["Sb", "2a", 0, 0, 0]], "relaxed_in": "r²SCAN", "starting_structure": "a calculated one from the Alexandria database"}, "ground_state": {"method": "r²SCAN", "program": "dft", "energy_above_hull_meV_per_atom": 24, "magnetic_order": "ferromagnetic"}, "notes_on_the_results": {"notes": ["With 2% less and more volume (steps of 0.02 in ln V), and the shape and atoms relaxed, in the same magnetic order, the pressure changes by +3.48 and −3.12 GPa, which is a bulk modulus of 165 GPa. Each 1% of volume changes a by 0.32%, b by 0.36% and c by 0.31%, and the angles too.", "The integral of the spin density's size, which is 0.83 μB per atom, changes by −0.51% when squeezed and by +0.48% when stretched, so d ln m/d ln V is 0.25. The net moment changes by −0.044 and +0.042 μB per formula unit."]}, "run_times": {"this_property": ["r²SCAN relaxation in a fixed cell, 9 runs (11 atoms, 576 k-points, spin-polarised): from 23 s to 2.4 min (both of those: 2 steps) on 16 vCPUs, summing to 13 min."]}}